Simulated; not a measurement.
{"formula": "BaIn2O4", "space_group": "P2_1/c", "property": "an insulator's band gap by Slater's half-occupation idea, a semilocal stand-in for GW", "method": {"name": "the DFT-1/2 method, starting from the crystal as relaxed in r²SCAN", "program": "VASP 6.6.1; Quantum ESPRESSO 7.5 for the free atoms' tabulated potentials", "run_in": "PBEsol-1/2", "in_general": "Ferreira, Marques and Teles's method (2008) adds to PBEsol the change in an atom's potential on losing half an electron, cut off to give the widest gap. It is self-consistent, without spin–orbit coupling. Against Tran and Blaha's measured gaps (2017), ours average 0.3 eV too wide for 32 semiconductors (at worst 1.0), and too narrow for five wide-gap oxides (0.5), seven wide-gap halides (1.0), and copper(I) oxide and halides (0.9). Quantum ESPRESSO's atomic code gives that change in the potential, and VASP the levels. Our own scripts trim the change, add it to the PAW data, choose the shells and radii, and find the band edges.", "caveats": ["Its base functional and its rule for d shells were kept here partly because the alternatives overshot measured gaps further, and this crystal may have been among those compared."]}, "caution": "Some of these results are doubtful; see the notes after them.", "values": {"band_gap_in_PBEsol-1/2_in_eV": 3.08, "excess_of_the_least_direct_gap_over_the_band_gap_in_PBEsol-1/2_in_eV": 0}, "structure": {"cell": {"a": 10.424, "b": 5.847, "c": 14.478, "beta": 110.06}, "sites": [["Ba", "4e", 0.0799, 0.2438, 0.4384], ["Ba", "4e", 0.2461, 0.7436, 0.3092], ["In", "4e", 0.0821, 0.2433, 0.1864], ["In", "4e", 0.2729, 0.7496, 0.5701], ["In", "4e", 0.3784, 0.2457, 0.6929], ["In", "4e", 0.4445, 0.2462, 0.4462], ["O", "4e", 0.0089, 0.0175, 0.2677], ["O", "4e", 0.0914, 0.6948, 0.4463], ["O", "4e", 0.1881, 0.0419, 0.6149], ["O", "4e", 0.2155, 0.5069, 0.6543], ["O", "4e", 0.2833, 0.2025, 0.8168], ["O", "4e", 0.367, 0.5755, 0.9803], ["O", "4e", 0.419, 0.0523, 0.065], ["O", "4e", 0.4614, 0.5958, 0.1917]], "relaxed_in": "r²SCAN", "starting_structure": "a calculated one from the Materials Project"}, "notes_on_the_results": {"notes": ["Band gap in PBEsol-1/2, by VASP, on the structure that r²SCAN gave: 3.08 eV, direct, at Γ.", "In plain PBEsol, the valence top's projection on the atoms' orbitals is 86% O p. Half an electron was taken from O 2p.", "The radius was scanned on a coarser k-mesh, where plain PBEsol gives a gap of 1.30 eV. With O 2p's potential cut off at 1.24, 1.45 and 1.70 Å, the gap is 2.84, 3.08 and 2.87 eV, so 1.46 Å was taken, at the peak of a curve through those.", "With the correction, In 4d holds 13% of the top on that mesh, short of the quarter from which a shell is corrected. Correcting it too would give 3.30 eV there, in place of 3.07. That threshold is only a convention, and a like crystal may fall on its other side.", "With the correction, the projection is 83% O p and 13% In d at the valence top, and 63% In s and 23% O s at the conduction bottom.", "Band gap in r²SCAN itself, by our DFT code in the ground state: 1.86 eV, direct, at Γ."]}, "run_times": {"this_calculation": ["VASP, PBEsol-1/2 ground state and band-edge search, with the coarser runs that choose the correction (56 atoms, 12 k-points): 3.1 h on 16 vCPUs (Intel Xeon)."]}}